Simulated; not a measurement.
{"material": "amorphous Al₀.₆B₀.₄O₁.₅ on Si", "family": "amorphous insulators on silicon, germanium and other cubic channels", "design": {"channel": "Si", "host": "Al", "guest": "B", "share": 0.4, "nitrogen": 0}, "what": "one cell of amorphous Al₀.₆B₀.₄O₁.₅", "formula": "Al30B20O75", "method": "Quenched from the melt with the learned potential PET-MAD, which also gave the vibrations, and relaxed with its cell in r²SCAN (our DFT code). The gap with vibrations is from one snapshot, so its difference from the gap at rest is noisy. A gap is at Γ. It passes over one filled level for every 20 anions, and up to as many empty ones that are spread over fewer than ten atoms. The optical permittivity is from r²SCAN in VASP.", "check_against_measurements": {"summary": "This method failed its check, against internal photoemission from one group on 12 channels and photoemission from seven groups on silicon. Between channels, a change in the insulator's conduction edge over the channel's valence edge was 0.68 eV off (root mean square), where 0.5 was allowed and predicting no change gives 0.70. A change of insulator was 0.69 eV off for electrons, against 0.64, and 0.87 for holes, against 0.92. Without silica, both were about twice as far off as predicting no change. Against internal photoemission, the conduction edges of insulators other than silica lay 0.5 eV too low on silicon, on average, and 0.5 eV too high on germanium. Barriers for holes were 0.7 eV too high on average, and Al₂O₃'s and HfO₂'s on silicon 0.9 to 2.3 eV too high. Nine of the alloy channels weren't compared, SiGe among them. The channel's gap, which the barrier for electrons subtracts, is unchecked, as are the density, the permittivity and the bonds.", "properties": {}}, "caveats": ["By our own rule, a cell is partly crystallised if its cations' strongest Bragg peak is over half a perfect crystal's. Glassy ones have 0.15 to 0.4 of it, and some lie between.", "The hybrid's gaps of these glasses can miss those of real films by about 2 eV either way. Silica's is 9.9 eV against a measured 8.9 (Afanas'ev and Stesmans, 2000)."], "quench_ps": 13.8, "partly_crystallised": false, "density_g_cm3": 2.292, "optical_permittivity_zz": 2.283, "gap_ev": {"r2scan": 4.793, "hse06": 5.878, "dielectric_dependent_pbe0": 8.522, "dielectric_dependent_pbe0_with_vibrations": 8.593}, "cations": {"Al": {"anions_around": 4.367, "median_bond_angstrom": 1.802}, "B": {"anions_around": 2.95, "median_bond_angstrom": 1.367}}, "largest_force_left_ev_angstrom": 0.039, "structure_from_learned_potential": {"lattice_angstrom": [[11.77, 0.0, 0.0], [0.0, 11.77, 0.0], [0.0, 0.0, 11.77]], "sites_fractional": [["O", 0.7257, 0.4457, 0.0156], ["O", 0.2065, 0.5722, 0.826], ["O", 0.8813, 0.0874, 0.0414], ["O", 0.2944, 0.8618, 0.1427], ["Al", 0.6125, 0.4723, 0.2368], ["O", 0.6144, 0.9456, 0.7088], ["Al", 0.2172, 0.6637, 0.9555], ["O", 0.1428, 0.1567, 0.2982], ["Al", 0.0795, 0.357, 0.0698], ["O", 0.4954, 0.2716, 0.699], ["O", 0.9387, 0.3636, 0.3275], ["O", 0.3217, 0.9871, 0.9568], ["Al", 0.1011, 0.0977, 0.1633], ["O", 0.1507, 0.0928, 0.9436], ["Al", 0.9014, 0.4899, 0.2401], ["O", 0.3713, 0.374, 0.8266], ["Al", 0.1633, 0.6207, 0.253], ["Al", 0.4017, 0.8671, 0.013], ["Al", 0.2654, 0.4504, 0.8866], ["Al", 0.5331, 0.1856, 0.5871], ["B", 0.0001, 0.5302, 0.6146], ["B", 0.4888, 0.6406, 0.5917], ["B", 0.5154, 0.8688, 0.1799], ["Al", 0.3329, 0.8928, 0.8179], ["O", 0.0531, 0.54, 0.2989], ["Al", 0.6687, 0.7667, 0.0564], ["B", 0.853, 0.7354, 0.1908], ["O", 0.1181, 0.4107, 0.9339], ["Al", 0.1181, 0.0303, 0.8086], ["O", 0.2917, 0.5341, 0.0134], ["O", 0.478, 0.8832, 0.8757], ["Al", 0.2246, 0.2882, 0.299], ["O", 0.7492, 0.4426, 0.2938], ["O", 0.5199, 0.787, 0.0948], ["B", 0.4764, 0.8078, 0.3764], ["O", 0.4256, 0.0933, 0.3294], ["B", 0.8329, 0.7836, 0.6799], ["Al", 0.9869, 0.7987, 0.883], ["O", 0.8672, 0.7441, 0.7975], ["O", 0.2532, 0.0838, 0.5057], ["O", 0.9079, 0.5147, 0.8878], ["O", 0.756, 0.7935, 0.1694], ["B", 0.9283, 0.1881, 0.0271], ["Al", 0.8009, 0.3122, 0.3538], ["O", 0.5042, 0.5328, 0.3174], ["O", 0.0763, 0.9534, 0.4163], ["O", 0.443, 0.0556, 0.5919], ["O", 0.1765, 0.3626, 0.4126], ["O", 0.8942, 0.2723, 0.958], ["O", 0.6757, 0.1306, 0.5982], ["O", 0.7948, 0.7014, 0.6093], ["Al", 0.3432, 0.004, 0.2196], ["B", 0.6754, 0.2162, 0.1814], ["O", 0.5035, 0.2342, 0.4494], ["O", 0.6535, 0.1423, 0.0955], ["O", 0.1796, 0.7652, 0.2897], ["O", 0.8544, 0.6241, 0.2112], ["O", 0.625, 0.5765, 0.1296], ["O", 0.2495, 0.0823, 0.1202], ["B", 0.4367, 0.2096, 0.3602], ["O", 0.704, 0.5528, 0.7576], ["B", 0.2203, 0.7844, 0.1777], ["Al", 0.3007, 0.1043, 0.6465], ["B", 0.5034, 0.3158, 0.1146], ["O", 0.9558, 0.7945, 0.186], ["B", 0.563, 0.1503, 0.0178], ["O", 0.2559, 0.0062, 0.7478], ["O", 0.7577, 0.2079, 0.2573], ["Al", 0.0566, 0.5423, 0.8577], ["O", 0.7616, 0.0292, 0.8375], ["O", 0.7204, 0.6473, 0.9733], ["O", 0.473, 0.875, 0.4756], ["O", 0.923, 0.8747, 0.0026], ["O", 0.0501, 0.9631, 0.1422], ["O", 0.8603, 0.1293, 0.6305], ["O", 0.0424, 0.115, 0.7164], ["B", 0.2422, 0.0553, 0.0003], ["O", 0.3097, 0.5638, 0.2614], ["Al", 0.6067, 0.965, 0.864], ["Al", 0.7564, 0.0134, 0.6904], ["Al", 0.1162, 0.0915, 0.4379], ["B", 0.3187, 0.757, 0.5955], ["O", 0.5562, 0.0915, 0.9241], ["O", 0.3676, 0.8336, 0.6764], ["O", 0.8381, 0.8939, 0.6568], ["Al", 0.3191, 0.4655, 0.1407], ["B", 0.9832, 0.1383, 0.6229], ["O", 0.3025, 0.7801, 0.9228], ["Al", 0.8002, 0.6115, 0.8447], ["O", 0.9832, 0.4905, 0.5178], ["O", 0.3733, 0.6538, 0.5826], ["Al", 0.8117, 0.9812, 0.9679], ["O", 0.0613, 0.678, 0.9311], ["O", 0.3022, 0.9345, 0.3486], ["O", 0.0292, 0.2134, 0.0954], ["Al", 0.5103, 0.8749, 0.6297], ["B", 0.7757, 0.1851, 0.5661], ["O", 0.5408, 0.8528, 0.2908], ["Al", 0.0501, 0.426, 0.4011], ["O", 0.4781, 0.2292, 0.0456], ["O", 0.415, 0.7102, 0.361], ["B", 0.6891, 0.551, 0.0398], ["O", 0.3716, 0.2817, 0.2983], ["O", 0.5578, 0.7309, 0.6355], ["B", 0.39, 0.2955, 0.7422], ["O", 0.6884, 0.8909, 0.9748], ["Al", 0.672, 0.6205, 0.6351], ["O", 0.5994, 0.3137, 0.1874], ["O", 0.5561, 0.5536, 0.5632], ["O", 0.9551, 0.4358, 0.1063], ["Al", 0.1847, 0.8597, 0.409], ["O", 0.0709, 0.8944, 0.82], ["O", 0.0179, 0.567, 0.7113], ["Al", 0.8645, 0.4119, 0.9858], ["Al", 0.3824, 0.0114, 0.4531], ["O", 0.4682, 0.967, 0.1394], ["O", 0.7858, 0.2695, 0.4935], ["O", 0.2319, 0.7885, 0.5296], ["B", 0.9761, 0.8817, 0.1135], ["O", 0.2012, 0.3682, 0.1638], ["O", 0.1862, 0.6912, 0.1151], ["O", 0.2975, 0.2378, 0.7007], ["O", 0.4528, 0.4163, 0.1207], ["O", 0.0239, 0.1699, 0.5212], ["B", 0.4163, 0.6014, 0.3155]]}, "structure_after_r2scan": {"lattice_angstrom": [[11.845, -0.228, -0.444], [-0.228, 11.804, 0.133], [-0.444, 0.133, 11.553]], "sites_fractional": [["O", 0.7207, 0.4479, 0.0255], ["O", 0.1858, 0.5745, 0.8143], ["O", 0.8836, 0.0766, 0.0525], ["O", 0.3046, 0.8629, 0.1408], ["Al", 0.6244, 0.4801, 0.2362], ["O", 0.6076, 0.9414, 0.7113], ["Al", 0.2119, 0.6653, 0.9469], ["O", 0.1434, 0.1537, 0.2813], ["Al", 0.0778, 0.357, 0.0684], ["O", 0.4815, 0.2863, 0.7055], ["O", 0.9476, 0.3855, 0.3663], ["O", 0.3268, 0.9905, 0.9534], ["Al", 0.1122, 0.0935, 0.1404], ["O", 0.157, 0.0929, 0.9357], ["Al", 0.9185, 0.4909, 0.2478], ["O", 0.3542, 0.3856, 0.8203], ["Al", 0.1837, 0.6178, 0.2481], ["Al", 0.4052, 0.8705, 0.0153], ["Al", 0.2506, 0.4553, 0.8781], ["Al", 0.5266, 0.2005, 0.6006], ["B", 0.0413, 0.5309, 0.6221], ["B", 0.4559, 0.6285, 0.6054], ["B", 0.524, 0.8738, 0.1904], ["Al", 0.328, 0.8965, 0.8142], ["O", 0.0773, 0.5339, 0.2952], ["Al", 0.6658, 0.7558, 0.0657], ["B", 0.8662, 0.7324, 0.1907], ["O", 0.1057, 0.412, 0.9296], ["Al", 0.1162, 0.029, 0.7983], ["O", 0.2888, 0.5369, 0.0063], ["O", 0.4747, 0.8878, 0.8761], ["Al", 0.2321, 0.2811, 0.2918], ["O", 0.7616, 0.4537, 0.2987], ["O", 0.5239, 0.7916, 0.1057], ["B", 0.484, 0.8092, 0.3902], ["O", 0.4327, 0.0956, 0.3378], ["B", 0.8062, 0.7827, 0.6734], ["Al", 0.9801, 0.7967, 0.8745], ["O", 0.8558, 0.7372, 0.7881], ["O", 0.2444, 0.0816, 0.4967], ["O", 0.8968, 0.5126, 0.8992], ["O", 0.7664, 0.784, 0.1774], ["B", 0.9196, 0.1824, 0.0286], ["Al", 0.8092, 0.3281, 0.3745], ["O", 0.5243, 0.5408, 0.3154], ["O", 0.0706, 0.9485, 0.3893], ["O", 0.4338, 0.073, 0.5979], ["O", 0.1932, 0.3439, 0.4109], ["O", 0.8659, 0.2649, 0.9673], ["O", 0.6686, 0.1466, 0.6209], ["O", 0.7483, 0.7075, 0.6032], ["Al", 0.3544, 0.0041, 0.2209], ["B", 0.6827, 0.2276, 0.1931], ["O", 0.5088, 0.2472, 0.4555], ["O", 0.6609, 0.1521, 0.1069], ["O", 0.1918, 0.7621, 0.2829], ["O", 0.8766, 0.62, 0.1963], ["O", 0.63, 0.5877, 0.1244], ["O", 0.2634, 0.0852, 0.1158], ["B", 0.4439, 0.2136, 0.362], ["O", 0.6963, 0.534, 0.7537], ["B", 0.2284, 0.7847, 0.1709], ["Al", 0.2933, 0.1096, 0.641], ["B", 0.5102, 0.3196, 0.1091], ["O", 0.9659, 0.7999, 0.1919], ["B", 0.573, 0.1562, 0.019], ["O", 0.2491, 0.0056, 0.7396], ["O", 0.7675, 0.2236, 0.274], ["Al", 0.0388, 0.5391, 0.8559], ["O", 0.7637, 0.0251, 0.8406], ["O", 0.718, 0.6484, 0.9659], ["O", 0.4742, 0.8742, 0.4891], ["O", 0.9248, 0.8654, 0.9972], ["O", 0.0751, 0.9525, 0.1238], ["O", 0.8527, 0.1214, 0.6183], ["O", 0.0412, 0.1124, 0.6988], ["B", 0.2518, 0.0573, 0.9949], ["O", 0.3271, 0.5628, 0.2578], ["Al", 0.607, 0.9664, 0.8685], ["Al", 0.7478, 0.0124, 0.6906], ["Al", 0.1069, 0.0863, 0.4191], ["B", 0.2988, 0.7547, 0.596], ["O", 0.5676, 0.0932, 0.9267], ["O", 0.3563, 0.8319, 0.6759], ["O", 0.8199, 0.8937, 0.6529], ["Al", 0.3278, 0.4648, 0.1354], ["B", 0.9739, 0.1277, 0.6024], ["O", 0.2992, 0.7829, 0.9192], ["Al", 0.7912, 0.6049, 0.8422], ["O", 0.094, 0.5144, 0.5352], ["O", 0.343, 0.6486, 0.5889], ["Al", 0.8144, 0.969, 0.9731], ["O", 0.0556, 0.677, 0.923], ["O", 0.3033, 0.936, 0.3484], ["O", 0.0336, 0.2104, 0.0774], ["Al", 0.5036, 0.8539, 0.6455], ["B", 0.7664, 0.194, 0.5775], ["O", 0.5466, 0.858, 0.3064], ["Al", 0.0854, 0.43, 0.411], ["O", 0.4893, 0.2342, 0.035], ["O", 0.4303, 0.7052, 0.3737], ["B", 0.69, 0.5547, 0.0368], ["O", 0.3777, 0.2791, 0.2885], ["O", 0.5314, 0.7095, 0.6656], ["B", 0.3758, 0.3051, 0.7407], ["O", 0.6874, 0.884, 0.9809], ["Al", 0.6419, 0.6079, 0.6383], ["O", 0.6045, 0.3203, 0.1928], ["O", 0.5163, 0.5462, 0.566], ["O", 0.9561, 0.4205, 0.1175], ["Al", 0.1796, 0.8612, 0.3957], ["O", 0.0636, 0.8943, 0.8136], ["O", 0.9812, 0.5413, 0.7054], ["Al", 0.8527, 0.4057, 0.9953], ["Al", 0.3792, 0.016, 0.4598], ["O", 0.4776, 0.9713, 0.1456], ["O", 0.777, 0.2868, 0.5126], ["O", 0.2129, 0.7881, 0.5249], ["B", 0.9895, 0.8759, 0.1084], ["O", 0.2067, 0.3696, 0.1588], ["O", 0.1933, 0.6905, 0.107], ["O", 0.2843, 0.2402, 0.697], ["O", 0.4566, 0.4165, 0.111], ["O", 0.0059, 0.1513, 0.4952], ["B", 0.4345, 0.6024, 0.3183]]}, "run_times": ["r²SCAN and HSE06 on the channel's crystal in our DFT code (8 atoms): 26 s on 16 vCPUs (Intel Xeon).", "melt, quench and vibrations of the glass with PET-MAD, 6 runs (125 atoms): 1,230 to 2,895 s each on 4 vCPUs (AMD EPYC, Intel Xeon).", "r²SCAN relaxation of the glass in our DFT code, 6 runs (125 atoms): 151 to 278 s each on 16 vCPUs (AMD EPYC).", "levels of the glass in our DFT code, once with HSE06 and twice with dielectric-dependent PBE0, 6 runs (125 atoms): 172 to 465 s each on 16 vCPUs (AMD EPYC, Intel Xeon).", "melt and quench of the insulator on the channel with PET-MAD, 10 runs (244 atoms): 619 to 1,450 s each on 16 vCPUs (AMD EPYC, Intel Xeon).", "r²SCAN relaxation of the stack in our DFT code, 10 runs (244 atoms): 80 to 220 s each on 16 vCPUs (AMD EPYC, Intel Xeon)."]}